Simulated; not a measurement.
{"film": "amorphous In–Zn oxide (In:Zn = 1:3)", "defect": "one H in an oxygen vacancy", "method": "Plane-wave PAW DFT in VASP 6.6.1, with the potentials In_d, Ga_d_GW, Zn, O and H, at 450 eV, in a periodic amorphous cell of about 72 metal atoms, made self-consistent at the one k-point (¼, ¼, ¼). Each run begins with a rough one in PBEsol, which in a charged cell gives a BRMIX warning, as it starts from neutral atoms. Every run is a single point at a structure that r²SCAN relaxed in our DFT code, in a cell that a learned potential had quenched. A defect's structure is a minimum from a search about one site. It needn't be the lowest there, nor its charge the stable one. The cell has one defect for about 100 O, and a uniform background cancels any charge. Its O are matched to the perfect film's by the least movement, which also names any vacant site, and a distance from the defect is from the nearest of that site and its H. r²SCAN and LAK are meta-GGAs, and HSE06 is a screened hybrid. A quadrupole coupling, as NMR sees it, is C_Q = eQV_zz/h, where V_zz is the largest principal value in size of the electric field gradient at the nucleus, with the atoms at rest and no spin. η is that tensor's asymmetry, from 0 to 1, and near 1 the sign of C_Q means little. Q is 2.85783 for ²H, −25.58 for ¹⁷O, 772 for ¹¹⁵In, 107 for ⁷¹Ga and 122 for ⁶⁷Zn, in mb (Pyykkö, Mol. Phys. 116, 1328, 2018), the last good to 8%. The cores are frozen, so their polarisation is left out. The atoms described are any H, any hydroxyl's O, the nearest metal to any H on metal and, where electrons are trapped, the nearby metal or pair of metals whose spheres gain most s electrons in r²SCAN. Beside an H, those must also match the metals that hold the electrons in our DFT code. If that leaves no O or no metal, the most changed one is added, which is that within 4 Å whose 1s level the defect moves most, up or down. In, Ga and Zn count as bonded to O within 2.65, 2.35 and 2.5 Å, and to H within 2.45, 2.2 and 2.25, and H to O within 1.3.", "film's_making": "The film is modelled by 7 cubic, periodic and stoichiometric cells of 153 atoms, with no surface and no hydrogen of their own. A learned potential cooled each from a melt, at 30 K/ps from 1,900 to 700 K, at no pressure. Most compositions were cooled more slowly, but those like this one then tend to crystallise. 3 more of this film's cells were dropped for beginning to crystallise. r²SCAN relaxed the cells to zero pressure, though a cube keeps a shear stress of about 1 GPa, and aged them: it put a vacancy (neutral, and +2) or a proton at each O, or a hydride beside each metal atom, relaxed, undid that and relaxed again, and kept any form that was over 0.04 eV lower with no O–O or metal–metal bond. A wider search can still find lower ones. A sputtered or ALD film isn't made so, and its structure may differ.", "known_errors": "Against PySCF's r²SCAN with all electrons in 11 small molecules, the gradients at In, Ga and Zn were on average 10 to 12% too small with the usual potentials, and 2 to 4% with semicore ones, which free the next s and p shells. With either they were about 4% too small at O, and 3% too large at H. In four cells of amorphous InGaZnO₄, semicore potentials raised In's by 10%, Ga's by 9% and Zn's by 4%. No value here is corrected for that. In five defects' cells with the usual potentials, a cutoff of 600 eV or four k-points moved an element's in r²SCAN by under 1% on average. No larger cell was tried, and no second code has repeated a film.", "lab_check": "Against seven measured couplings of Zn, Ga and O in crystalline oxides and hydroxides, r²SCAN's median miss was 20%, which misses our bar of 15%, LAK's 20% and HSE06's 18%. r²SCAN's were 20 to 26% too small at three Ga, 43% at the one Zn, and up to 17% too large at three O. With semicore potentials, which we tried afterwards, its median miss was 18%. We found none at In or H, or in a film.", "series": "Quadrupole couplings: single H atoms in oxygen vacancies in amorphous In–Zn oxide (In:Zn = 1:3)", "cell": {"name": "cell 3, site 128", "atoms_with_no_defect": "In18 Zn54 O81", "side_Å": 12.39, "film's_density_g/cm³": 6.03}, "charge": "+1", "hydrogen_is": "H on metal", "metals_about_the_vacant_site_in_the_perfect_film": "InZn3", "atoms_within_4_Å_of_the_defect_or_described_below,_by_their_numbers_in_this_cell,_xyz_in_Å": "the vacant site: -0.34 -0.19 -0.09; H 152: 0.00 0.00 0.00; Zn 65: 0.18 1.52 0.67; Zn 44: 1.41 -0.78 -0.48; Zn 64: -1.36 -1.99 1.34; In 5: -1.36 0.62 -2.41; O 81: -0.61 -1.35 -2.64; O 140: -2.80 0.96 -0.93; O 117: -1.25 1.51 2.10; O 125: 0.11 1.94 -2.32; O 98: 1.95 1.97 1.38; O 142: 2.73 -1.17 0.96; O 73: 0.29 -2.31 2.15; O 113: 1.32 -2.78 -0.80; O 149: 2.28 -0.41 -2.18; In 11: -3.12 0.95 1.23; O 135: -3.05 -1.21 1.61; O 109: -0.09 3.46 0.21; O 90: -1.57 -3.50 0.17; In 15: -0.53 -3.32 -1.75; Zn 45: 3.35 0.67 1.50; Zn 71: 1.08 -0.84 -3.70; Zn 25: 1.58 -1.34 3.35", "about_this_form": ["This form is a minimum in r²SCAN, but not in HSE06. Relaxing it in HSE06 in our DFT code led to another structure, with a move of 0.6 Å. All values here, HSE06's included, are at r²SCAN's structure."], "nuclei": [{"nucleus": "²H of atom 152", "is": "an H on metal", "neighbours_(and_how_many_O_each_metal_has)": "Zn at 1.67 Å (3 O), Zn at 1.68 Å (3 O); nearest O at 2.88 and 3.03 Å", "C_Q_MHz": {"r²SCAN": 0.053, "LAK": 0.054, "HSE06": 0.054}, "η": {"r²SCAN": 0.63, "LAK": 0.62, "HSE06": 0.63}}, {"nucleus": "¹⁷O of atom 135", "is": "the most changed O within 4 Å", "neighbours_(and_how_many_O_each_metal_has)": "Zn at 1.88 Å (3 O), Zn at 2.05 Å (4 O), Zn at 2.06 Å (4 O), In at 2.19 Å (6 O)", "from_the_defect_Å": 3.36, "in_the_perfect_film": "Zn at 1.99 Å (4 O), Zn at 2.03 Å (4 O), Zn at 2.06 Å (5 O), In at 2.17 Å (6 O)", "moved_from_there_Å": 0.06, "in_the_perfect_film_in_r²SCAN": {"C_Q_MHz": -2.52, "η": 0.19}, "C_Q_MHz": {"r²SCAN": -2.55, "LAK": -2.53, "HSE06": -2.54}, "η": {"r²SCAN": 0.64, "LAK": 0.62, "HSE06": 0.73}}, {"nucleus": "⁶⁷Zn of atom 65", "is": "the nearest metal to an H on metal", "neighbours": "O at 1.96, 2.01 and 2.03 Å; H at 1.67 Å; nearest metal Zn at 2.83 Å", "from_the_defect_Å": 1.67, "in_the_perfect_film": "O at 1.94, 1.95, 2.00 and 2.02 Å; nearest metal Zn at 2.86 Å", "moved_from_there_Å": 0.23, "in_the_perfect_film_in_r²SCAN": {"C_Q_MHz": 16.1, "η": 0.78}, "C_Q_MHz": {"r²SCAN": 16.7, "LAK": 17.1, "HSE06": 17.3}, "η": {"r²SCAN": 0.56, "LAK": 0.57, "HSE06": 0.59}}], "other_atoms_within_4_Å": {"columns": "the atom (and its neighbours), its distance from the defect in Å, C_Q in MHz in the perfect film in r²SCAN, the same here in r²SCAN, LAK and HSE06, and η here in r²SCAN", "rows": ["Zn 44 (3 O and 1 H, was 4 O) 1.68 16.6 15.8 16.2 16.3 0.50", "Zn 64 (3 O, was 4 O) 2.52 16.0 51.8 52.7 52.5 0.38", "In 5 (4 O, was 5 O) 2.65 112 -241 -239 -258 0.78", "O 81 (In2Zn2) 2.82 2.49 3.29 3.12 3.42 0.71", "O 140 (In2Zn2) 2.84 -1.60 -2.21 -1.99 -2.45 0.31", "O 117 (In2Zn2) 2.88 1.78 1.88 1.71 1.94 0.30", "O 125 (InZn2, was InZn3) 3.03 -3.49 -5.03 -4.66 -5.29 0.67", "O 98 (Zn4) 3.10 1.54 1.43 1.40 1.45 0.52", "O 142 (InZn3) 3.12 1.66 1.79 1.74 1.85 0.86", "O 73 (InZn3) 3.15 -2.21 -3.00 -2.82 -3.17 0.36", "O 113 (In2Zn2) 3.16 2.21 1.66 1.53 -1.84 0.98", "O 149 (Zn4) 3.18 2.59 2.63 2.48 2.69 0.53", "In 11 (6 O) 3.28 158 156 154 165 0.90", "O 109 (InZn3) 3.47 -1.67 -1.77 -1.63 -1.94 0.87", "O 90 (In2Zn2) 3.54 1.55 -1.00 -0.89 -1.12 0.65", "In 15 (6 O) 3.55 -73 92 91 96 0.79", "Zn 45 (4 O) 3.73 15.4 14.7 15.0 15.0 0.71", "Zn 71 (4 O) 3.93 18.6 19.2 19.5 19.6 0.89", "Zn 25 (4 O) 3.93 -24.9 -25.5 -25.8 -26.9 0.40"]}, "run_times": ["r²SCAN ground state, with core levels and field gradients, in VASP, 2 runs (153 atoms): 362 to 588 s each on 16 vCPUs (AMD EPYC).", "LAK ground state, with core levels and field gradients, in VASP (153 atoms): 535 s on 16 vCPUs (Intel Xeon).", "HSE06 ground state, with core levels and field gradients, in VASP (153 atoms): 2,720 s on 16 vCPUs (AMD EPYC)."]}